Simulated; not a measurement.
{"formula": "SrCa3Au2", "space_group": "Pmc2_1", "property": "Mössbauer parameters", "of": {"nucleus": "197Au"}, "method": {"name": "r²SCAN", "program": "dft", "known_error": "Those of linear gold(I) were 11 to 38% too small, and those of square-planar gold(III) up to 1.9 mm/s off, most of all where the measured one is near zero."}, "notes": ["Spin–orbit coupling is left out, which can move the gradients at and beside Au. In our tests it moved some heavy elements' by next to nothing, and Bi's in Bi₂Se₃ by over half.", "The line was fitted to shifts from −1.47 to +2.45 mm/s, so one outside that range may be further off."], "caution": "Some of these results are doubtful; see the notes after them.", "values": {"sites": {"Au1": {"isomer_shift_mm_per_s": null, "quadrupole_splitting_mm_per_s": -0.43, "Vzz_1e21_V_per_m2": -3.98, "asymmetry": 0.2, "Vzz_axis": "at 83° to its shortest bond (to Ca)"}, "Au2": {"isomer_shift_mm_per_s": null, "quadrupole_splitting_mm_per_s": -1.25, "Vzz_1e21_V_per_m2": -11.7, "asymmetry": 0.26, "Vzz_axis": "at 59° to its shortest bond (to Ca)"}}}, "structure": {"cell": {"a": 4.69, "b": 9.558, "c": 8.057}, "sites": [["Sr", "2a", 0, 0.0831, 0], ["Ca", "2a", 0, 0.324, 0.3779], ["Ca", "2b", 0.5, 0.1891, 0.6675], ["Ca", "2b", 0.5, 0.4224, 0.0491], ["Au", "2a", 0, 0.3747, 0.7612], ["Au", "2b", 0.5, 0.1301, 0.289]], "relaxed_in": "r²SCAN", "starting_structure": "a guess, made by putting other elements into another crystal's structure, and relaxing or resizing it with learned potentials"}, "ground_state": {"method": "r²SCAN", "program": "dft", "energy_above_hull_meV_per_atom": 11, "magnetic_order": "none"}, "notes_on_the_results": {"notes": ["The parameters are for atoms at rest. Velocities are for the γ ray of 77.3 keV. The splitting has the sign of eQVzz, for the ground level's tabulated quadrupole moment Q of +547 mb (Stone, IAEA, INDC(NDS)-0833, 2021). A site's number counts its element's sites in the structure's order.", "At Au1 the isomer shift comes out as +6.57 mm/s.", "At Au1, a coarser mesh of k-points changes the quadrupole splitting by 0.02 mm/s.", "At Au2 the isomer shift comes out as +6.65 mm/s.", "By Löwdin's projections in the DFT code, Au1's d orbitals hold 9.68 electrons, and dxy + dx²−y² − (dxz + dyz)/2 − dz² is −0.01, with z along the axis of Vzz; Au2's d orbitals hold 9.69 electrons, and dxy + dx²−y² − (dxz + dyz)/2 − dz² is 0.00, with z along the axis of Vzz. These counts move charge from anions to cations, so they compare only between sites with like neighbours, and to about 0.03 electron. A positive imbalance makes Vzz more positive, but uneven p orbitals, which aren't counted, often outweigh it.", "The isomer shift is against a source in Pt, from the density at the nucleus by a straight line that is fitted to the measured shifts of 12 sites. It misses those by nearly a fifth of their range, so the shift isn't given as a value."]}, "run_times": {"this_property": ["r²SCAN single point with electric field gradients (12 atoms, 540 k-points): 3.5 min on 4 vCPUs (Intel Xeon).", "r²SCAN single point with electric field gradients on a coarser k-mesh as a check (12 atoms, 270 k-points): 69 s on 4 vCPUs (Intel Xeon).", "r²SCAN single point (12 atoms, 270 k-points): 27 s on 16 vCPUs (AMD EPYC).", "Together these used 26 vCPU-minutes."]}}